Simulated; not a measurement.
{"material": "amorphous Si₀.₉Mg₀.₁O₁.₉ on SiGe₃", "family": "amorphous insulators on silicon, germanium and other cubic channels", "design": {"channel": "SiGe3", "host": "Si", "guest": "Mg", "share": 0.1, "nitrogen": 0}, "what": "one cell of amorphous Si₀.₉Mg₀.₁O₁.₉", "formula": "Mg4O76Si36", "method": "Quenched from the melt with the learned potential PET-MAD, which also gave the vibrations, and relaxed with its cell in r²SCAN (our DFT code). The gap with vibrations is from one snapshot, so its difference from the gap at rest is noisy. A gap is at Γ. It passes over one filled level for every 20 anions, and up to as many empty ones that are spread over fewer than ten atoms. The optical permittivity is from r²SCAN in VASP.", "check_against_measurements": {"summary": "This method failed its check, against internal photoemission from one group on 12 channels and photoemission from seven groups on silicon. Between channels, a change in the insulator's conduction edge over the channel's valence edge was 0.68 eV off (root mean square), where 0.5 was allowed and predicting no change gives 0.70. A change of insulator was 0.69 eV off for electrons, against 0.64, and 0.87 for holes, against 0.92. Without silica, both were about twice as far off as predicting no change. Against internal photoemission, the conduction edges of insulators other than silica lay 0.5 eV too low on silicon, on average, and 0.5 eV too high on germanium. Barriers for holes were 0.7 eV too high on average, and Al₂O₃'s and HfO₂'s on silicon 0.9 to 2.3 eV too high. Nine of the alloy channels weren't compared, SiGe among them. The channel's gap, which the barrier for electrons subtracts, is unchecked, as are the density, the permittivity and the bonds.", "properties": {}}, "caveats": ["By our own rule, a cell is partly crystallised if its cations' strongest Bragg peak is over half a perfect crystal's. Glassy ones have 0.15 to 0.4 of it, and some lie between.", "The hybrid's gaps of these glasses can miss those of real films by about 2 eV either way. Silica's is 9.9 eV against a measured 8.9 (Afanas'ev and Stesmans, 2000)."], "quench_ps": 13.8, "partly_crystallised": false, "density_g_cm3": 2.4, "optical_permittivity_zz": 2.244, "gap_ev": {"r2scan": 5.203, "hse06": 6.317, "dielectric_dependent_pbe0": 9.064, "dielectric_dependent_pbe0_with_vibrations": 8.417}, "cations": {"Mg": {"anions_around": 4.5, "median_bond_angstrom": 2.038}, "Si": {"anions_around": 4.0, "median_bond_angstrom": 1.619}}, "largest_force_left_ev_angstrom": 0.065, "structure_from_learned_potential": {"lattice_angstrom": [[11.739, 0.0, 0.0], [0.0, 11.739, 0.0], [0.0, 0.0, 11.739]], "sites_fractional": [["O", 0.2859, 0.0007, 0.5371], ["Mg", 0.5648, 0.1582, 0.0786], ["O", 0.0606, 0.8198, 0.113], ["O", 0.7995, 0.3768, 0.6006], ["Si", 0.0946, 0.4011, 0.811], ["O", 0.8266, 0.7698, 0.7066], ["Si", 0.7016, 0.61, 0.2146], ["O", 0.6104, 0.7508, 0.6619], ["Si", 0.5116, 0.4761, 0.7775], ["O", 0.4193, 0.3069, 0.5283], ["O", 0.3249, 0.7911, 0.6017], ["Si", 0.8588, 0.437, 0.9182], ["O", 0.2426, 0.2874, 0.0973], ["Si", 0.3598, 0.9885, 0.1986], ["O", 0.4917, 0.0274, 0.181], ["O", 0.3416, 0.9466, 0.3289], ["Si", 0.2362, 0.727, 0.5162], ["Si", 0.427, 0.1681, 0.8668], ["O", 0.4857, 0.0447, 0.8839], ["Si", 0.1925, 0.8303, 0.0568], ["O", 0.1331, 0.0332, 0.3841], ["O", 0.2664, 0.9532, 0.7582], ["O", 0.6964, 0.734, 0.282], ["O", 0.3677, 0.5141, 0.0251], ["O", 0.6374, 0.6985, 0.8804], ["Si", 0.8426, 0.0414, 0.4066], ["O", 0.1853, 0.8247, 0.4329], ["O", 0.0765, 0.0962, 0.6731], ["Si", 0.8226, 0.0958, 0.0542], ["O", 0.6617, 0.9858, 0.7729], ["O", 0.6141, 0.4165, 0.7076], ["Si", 0.0968, 0.4763, 0.2182], ["O", 0.4855, 0.834, 0.8253], ["O", 0.1318, 0.6698, 0.5841], ["O", 0.633, 0.506, 0.2726], ["O", 0.4123, 0.465, 0.3651], ["O", 0.0435, 0.5826, 0.2887], ["Si", 0.7883, 0.795, 0.371], ["Si", 0.1961, 0.2389, 0.9726], ["O", 0.1493, 0.5071, 0.7416], ["O", 0.8983, 0.7146, 0.3854], ["Si", 0.5254, 0.9594, 0.7816], ["Si", 0.2732, 0.5867, 0.0853], ["O", 0.4907, 0.25, 0.9549], ["Mg", 0.1701, 0.0414, 0.8504], ["Si", 0.0678, 0.1537, 0.3801], ["Si", 0.9156, 0.5898, 0.3311], ["O", 0.5726, 0.4846, 0.9106], ["O", 0.1499, 0.5201, 0.0998], ["O", 0.7692, 0.1205, 0.9264], ["O", 0.2419, 0.258, 0.6489], ["Si", 0.7272, 0.3366, 0.7116], ["O", 0.9911, 0.4464, 0.8898], ["O", 0.7344, 0.8082, 0.4967], ["Si", 0.9623, 0.0162, 0.6541], ["Si", 0.1096, 0.2257, 0.6308], ["O", 0.826, 0.9206, 0.3284], ["O", 0.0239, 0.6859, 0.7785], ["O", 0.2892, 0.6253, 0.4406], ["O", 0.9075, 0.01, 0.5282], ["Si", 0.641, 0.3665, 0.2576], ["Si", 0.0684, 0.6, 0.6813], ["O", 0.9951, 0.384, 0.2002], ["Si", 0.3744, 0.2941, 0.6578], ["Si", 0.9429, 0.7954, 0.7753], ["O", 0.5725, 0.3123, 0.366], ["O", 0.0438, 0.3114, 0.7166], ["O", 0.7997, 0.3556, 0.8261], ["O", 0.2996, 0.8934, 0.1156], ["O", 0.9117, 0.989, 0.0552], ["O", 0.5752, 0.3212, 0.1453], ["O", 0.0922, 0.156, 0.9542], ["O", 0.8689, 0.0634, 0.741], ["Si", 0.4383, 0.3331, 0.3935], ["Si", 0.237, 0.9517, 0.4192], ["O", 0.1331, 0.2268, 0.2847], ["O", 0.3148, 0.6181, 0.2175], ["O", 0.7164, 0.087, 0.4024], ["O", 0.8317, 0.3974, 0.0459], ["O", 0.7753, 0.3311, 0.2509], ["Si", 0.3323, 0.9267, 0.6455], ["O", 0.0732, 0.2278, 0.4983], ["Si", 0.5476, 0.722, 0.7796], ["Mg", 0.4777, 0.3985, 0.0323], ["O", 0.4762, 0.6068, 0.7552], ["Si", 0.8764, 0.3273, 0.1559], ["O", 0.2399, 0.7072, 0.0212], ["Si", 0.7353, 0.7315, 0.6112], ["O", 0.2954, 0.1578, 0.908], ["O", 0.7073, 0.0787, 0.1278], ["O", 0.3984, 0.4062, 0.7396], ["O", 0.6557, 0.6145, 0.0847], ["Si", 0.3032, 0.5422, 0.3322], ["O", 0.4368, 0.1962, 0.732], ["O", 0.8804, 0.4941, 0.4246], ["Si", 0.2546, 0.2231, 0.2209], ["O", 0.8946, 0.2001, 0.1083], ["O", 0.0062, 0.8955, 0.7033], ["O", 0.7941, 0.5584, 0.9108], ["O", 0.6963, 0.2022, 0.7202], ["Si", 0.9965, 0.8921, 0.0099], ["O", 0.1918, 0.3523, 0.8931], ["O", 0.8354, 0.5778, 0.2188], ["Mg", 0.6407, 0.0282, 0.2702], ["O", 0.3583, 0.2578, 0.307], ["O", 0.7539, 0.5984, 0.5788], ["Si", 0.7464, 0.094, 0.7922], ["O", 0.9601, 0.5324, 0.63], ["O", 0.2782, 0.096, 0.1771], ["O", 0.9365, 0.1268, 0.3477], ["Si", 0.6663, 0.5871, 0.9508], ["O", 0.4662, 0.9675, 0.6581], ["O", 0.2033, 0.4465, 0.3045], ["Si", 0.8484, 0.4991, 0.5586], ["O", 0.1295, 0.915, 0.9565], ["O", 0.9248, 0.8317, 0.9077]]}, "structure_after_r2scan": {"lattice_angstrom": [[11.704, -0.313, -0.347], [-0.313, 11.917, -0.154], [-0.347, -0.154, 11.548]], "sites_fractional": [["O", 0.2699, 0.9935, 0.547], ["Mg", 0.5607, 0.1591, 0.0764], ["O", 0.0588, 0.822, 0.1271], ["O", 0.7905, 0.3837, 0.5942], ["Si", 0.0918, 0.4088, 0.804], ["O", 0.8365, 0.7686, 0.703], ["Si", 0.7061, 0.6022, 0.2152], ["O", 0.6152, 0.7551, 0.6599], ["Si", 0.5134, 0.4792, 0.7694], ["O", 0.4235, 0.2985, 0.5262], ["O", 0.3148, 0.7894, 0.6126], ["Si", 0.8638, 0.4387, 0.9224], ["O", 0.2404, 0.2803, 0.087], ["Si", 0.3619, 0.992, 0.2043], ["O", 0.4936, 0.0305, 0.1841], ["O", 0.3438, 0.9643, 0.3389], ["Si", 0.2338, 0.7225, 0.513], ["Si", 0.4175, 0.1631, 0.8624], ["O", 0.481, 0.0463, 0.888], ["Si", 0.1875, 0.8234, 0.068], ["O", 0.1307, 0.0227, 0.3742], ["O", 0.2625, 0.9463, 0.7696], ["O", 0.6957, 0.7228, 0.282], ["O", 0.3608, 0.5147, 0.0294], ["O", 0.6524, 0.6947, 0.8774], ["Si", 0.8454, 0.0337, 0.4017], ["O", 0.1929, 0.8151, 0.4197], ["O", 0.0739, 0.1087, 0.6742], ["Si", 0.8278, 0.0964, 0.0501], ["O", 0.6593, 0.9961, 0.7773], ["O", 0.6109, 0.4227, 0.6976], ["Si", 0.0985, 0.4776, 0.2355], ["O", 0.5017, 0.8322, 0.8315], ["O", 0.1237, 0.6608, 0.5688], ["O", 0.6422, 0.4995, 0.2762], ["O", 0.4228, 0.4658, 0.3789], ["O", 0.0521, 0.5878, 0.301], ["Si", 0.7903, 0.7919, 0.3699], ["Si", 0.1886, 0.2333, 0.9573], ["O", 0.147, 0.5222, 0.7491], ["O", 0.9053, 0.7235, 0.3875], ["Si", 0.5254, 0.9602, 0.7894], ["Si", 0.2701, 0.5815, 0.0946], ["O", 0.483, 0.2505, 0.9528], ["Mg", 0.1538, 0.0281, 0.8443], ["Si", 0.0702, 0.1413, 0.367], ["Si", 0.9239, 0.5984, 0.3366], ["O", 0.5723, 0.4849, 0.9062], ["O", 0.1474, 0.5099, 0.1128], ["O", 0.7885, 0.1308, 0.9177], ["O", 0.2394, 0.2642, 0.6395], ["Si", 0.7191, 0.3426, 0.7038], ["O", 0.9941, 0.4474, 0.8883], ["O", 0.7389, 0.8082, 0.4949], ["Si", 0.9569, 0.0274, 0.6553], ["Si", 0.1059, 0.2322, 0.6216], ["O", 0.8164, 0.9151, 0.3193], ["O", 0.0466, 0.7149, 0.7717], ["O", 0.3025, 0.6254, 0.4536], ["O", 0.9171, 0.9978, 0.5218], ["Si", 0.6436, 0.3627, 0.2604], ["Si", 0.0697, 0.6124, 0.6832], ["O", 0.9948, 0.383, 0.2241], ["Si", 0.3746, 0.2894, 0.653], ["Si", 0.9494, 0.8037, 0.7828], ["O", 0.5773, 0.3137, 0.3704], ["O", 0.0414, 0.3252, 0.6951], ["O", 0.7945, 0.3633, 0.8232], ["O", 0.3021, 0.8848, 0.1287], ["O", 0.9132, 0.9902, 0.0564], ["O", 0.5702, 0.32, 0.1445], ["O", 0.0818, 0.1476, 0.9393], ["O", 0.8548, 0.0857, 0.7125], ["Si", 0.4443, 0.3337, 0.3943], ["Si", 0.2341, 0.9477, 0.4178], ["O", 0.135, 0.2123, 0.2716], ["O", 0.3229, 0.6118, 0.2293], ["O", 0.723, 0.0819, 0.4011], ["O", 0.8424, 0.3921, 0.0484], ["O", 0.775, 0.3259, 0.2519], ["Si", 0.3221, 0.9229, 0.655], ["O", 0.0721, 0.2197, 0.4849], ["Si", 0.5569, 0.7234, 0.7778], ["Mg", 0.4696, 0.3997, 0.0289], ["O", 0.4813, 0.6072, 0.7468], ["Si", 0.8781, 0.3244, 0.1633], ["O", 0.2256, 0.699, 0.0363], ["Si", 0.7351, 0.7314, 0.6073], ["O", 0.2845, 0.1549, 0.8948], ["O", 0.7074, 0.0767, 0.1121], ["O", 0.3988, 0.4023, 0.7368], ["O", 0.6539, 0.6067, 0.0839], ["Si", 0.3145, 0.5399, 0.3458], ["O", 0.4289, 0.1902, 0.7271], ["O", 0.8842, 0.5064, 0.4298], ["Si", 0.2543, 0.216, 0.2093], ["O", 0.9004, 0.1999, 0.1169], ["O", 0.9986, 0.9248, 0.7359], ["O", 0.8028, 0.5578, 0.9237], ["O", 0.6834, 0.2099, 0.7145], ["Si", 0.9955, 0.8923, 0.0218], ["O", 0.1859, 0.3469, 0.8819], ["O", 0.8414, 0.5802, 0.2184], ["Mg", 0.6497, 0.022, 0.2582], ["O", 0.3592, 0.2628, 0.2988], ["O", 0.7445, 0.6, 0.5712], ["Si", 0.7444, 0.1079, 0.783], ["O", 0.9473, 0.5472, 0.6487], ["O", 0.2819, 0.0919, 0.1656], ["O", 0.9367, 0.1105, 0.3333], ["Si", 0.6736, 0.5851, 0.9496], ["O", 0.458, 0.9642, 0.6653], ["O", 0.2058, 0.4473, 0.3233], ["Si", 0.841, 0.5073, 0.5601], ["O", 0.1277, 0.9102, 0.9678], ["O", 0.9225, 0.8202, 0.9179]]}, "run_times": ["r²SCAN and HSE06 on the channel's crystal in our DFT code (8 atoms): 227 s on 16 vCPUs (AMD EPYC).", "melt, quench and vibrations of the glass with PET-MAD, 6 runs (116 atoms): 1,085 to 1,237 s each on 4 vCPUs (Intel Xeon).", "r²SCAN relaxation of the glass in our DFT code, 6 runs (116 atoms): 180 to 485 s each on 16 vCPUs (AMD EPYC, Intel Xeon).", "levels of the glass in our DFT code, once with HSE06 and twice with dielectric-dependent PBE0, 6 runs (116 atoms): 208 to 313 s each on 16 vCPUs (AMD EPYC).", "melt and quench of the insulator on the channel with PET-MAD, 10 runs (243 atoms): 544 to 1,040 s each on 16 vCPUs (AMD EPYC, Intel Xeon).", "r²SCAN relaxation of the stack in our DFT code, 10 runs (243 atoms): 198 to 669 s each on 16 vCPUs (AMD EPYC, Intel Xeon)."]}